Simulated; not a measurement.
{"formula": "Pb2ZnTeO6", "space_group": "C2/m", "property": "spin–orbit splittings at the band edges", "method": {"name": "r²SCAN with spin–orbit coupling", "program": "dft", "known_error": "In our tests on 11 semiconductors with no atom heavier than tellurium, r²SCAN's split-off energies were typically 5% under the measured ones (in Carrier and Wei, arXiv:cond-mat/0403409), while its gaps are usually too narrow, and its spin splittings have had only one test against measurement (Sakano et al., arXiv:1205.3005)."}, "notes": ["The bands, and so the gap, were made self-consistent with spin–orbit coupling, with no atom moved.", "The crystal has an inversion, which with time reversal keeps every level twofold, so no band's spins are split.", "Coordinates of k are in the reciprocal axes of the conventional cell.", "The remaining notes are on the crystal's structure and ground state.", "The gap of an oxide of Zn, Cd, In or tetravalent Sn in r²SCAN is often half the real one."], "structure": {"cell": {"a": 9.759, "b": 5.665, "c": 5.73, "beta": 125.59}, "sites": [["Pb", "4i", 0.2486, 0, 0.7413], ["Zn", "2a", 0, 0, 0], ["Te", "2d", 0, 0.5, 0.5], ["O", "4i", 0.26, 0, 0.2072], ["O", "8j", 0.0306, 0.2588, 0.2945]], "relaxed_in": "r²SCAN", "starting_structure": "a calculated one from the Open Quantum Materials Database"}, "values": {"r²SCAN_gap_without_the_coupling_eV": 2.03, "r²SCAN_gap_with_the_coupling_eV": 2.02, "valence_top_at": "near k = (0.29, 0.52, −0.29)", "conduction_bottom_at": "Γ", "valence_spin_splitting_meV": 0, "valence_spin_splitting_coefficient_α_eV_Å": 0, "conduction_spin_splitting_meV": 0, "conduction_spin_splitting_coefficient_α_eV_Å": 0}, "ground_state": {"method": "r²SCAN", "program": "dft", "energy_above_hull_meV_per_atom": 33, "magnetic_order": "none"}, "notes_on_the_results": {"notes": ["Without the coupling, neither edge is a threefold level that lies clear of the other bands, so no split-off energy is given."]}, "run_times": {"this_property": ["r²SCAN+SOC single point with band energies (10 atoms, 4×4×4 k-mesh, with a search for the band edges over many further k-points): 16 s on 16 vCPUs (Intel Xeon)."]}}